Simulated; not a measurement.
{"formula": "K3P", "space_group": "P6_3/mmc", "property": "large polarons", "method": {"name": "r²SCAN+rVV10, by Fröhlich's model and Feynman's solution of it, from the band masses, the Born charges and the vibrations at Γ, with the response to a field in r²SCAN", "program": "dft", "known_error": "In our tests on six simple semiconductors and halides, the electrons' coupling lay within 20% of the value that follows from measurements in five (listed by Devreese, arXiv:cond-mat/0004497) and was half of it in CuCl (whose measured phonon we took from memory), and holes, edges of d or f bands and compounds of Pb, Bi or Po weren't tested."}, "notes": ["Masses are in electron masses, at the polar phonons' energy from each band edge, and α is the Fröhlich coupling. The model leaves out short-range forces, which can trap a carrier whatever its α."], "caution": "Some of these results are doubtful; see the notes after them.", "structure": {"cell": {"a": 5.636, "c": 9.96}, "sites": [["K", "2b", 0, 0, 0.25], ["K", "4f", "1/3", "2/3", 0.5814], ["P", "2c", "1/3", "2/3", 0.25]], "relaxed_in": "r²SCAN+rVV10", "starting_structure": "a calculated one from the Materials Project"}, "values": {"electron_frohlich_coupling": 0.955, "electron_polaron_binding_meV": 21, "electron_polaron_mass_m_e": 0.22, "hole_frohlich_coupling": null, "hole_polaron_binding_meV": null, "hole_polaron_mass_m_e": null, "mean_longitudinal_polar_phonon_meV": 21}, "ground_state": {"method": "r²SCAN+rVV10", "program": "dft", "energy_above_hull_meV_per_atom": 0, "magnetic_order": "none"}, "notes_on_the_results": {"notes": ["ε∞ is 5.80 and ε₀ is 11.8, and 1/ε∞ − 1/ε₀, as a mean over directions, is 0.0875. The longitudinal polar modes that screen most lie between 14 and 26 meV.", "Electrons, at Γ: the conductivity mass is 0.18, and α uses ⟨√m⟩² = 0.18. Summed over the polar modes, α is 0.96, and with a mean phonon of 21 meV the length √(ħ/2mω) is 31.1 Å. The polaron is bound by 20.7 meV, and its mass is 0.22.", "Holes, at M: the conductivity mass is 1.9, and α uses ⟨√m⟩² = 2.7. Summed over the polar modes, α is 3.71, and with a mean phonon of 21 meV the length √(ħ/2mω) is 8.1 Å. The polaron is bound by 83.1 meV, and its mass is 9.5. With the band's anisotropy, the coupling is taken to add to the polaron's mass as α = 5.51 would in a round band. By direction and band, the masses run from about 0.71 to 8.1 or more, so one mass stands for them only roughly. The polaron's mass is unsure, since at so strong a coupling it rises steeply with any error in α, and the carrier may trap itself. None of these numbers for the holes counts as a value, since in r²SCAN+rVV10 another valley at H, or a flat stretch of the band, lies within 0.05 eV of their edge, and the model leaves that out.", "With so narrow a calculated gap, ε∞ and a light band's mass can be far off, and the polarons' values with them.", "The remaining notes are on the crystal's structure and ground state.", "At its size, the gap in r²SCAN+rVV10 is typically 20 to 40% too narrow, by our tests, and can be under half the real one."]}, "run_times": {"this_property": ["r²SCAN+rVV10 finite-difference Γ-point phonons with their ground state (8 atoms, 196 k-points): 29 s on 16 vCPUs (AMD EPYC).", "r²SCAN DFPT permittivity and Born charges with their ground state (8 atoms, 196 k-points, 405-point k-mesh for the density and further k-points of its own for the field's response): 39 s on 16 vCPUs (AMD EPYC).", "r²SCAN+rVV10 single point with band energies, 5 runs (8 atoms, 144 k-points): from 10 s (bands at 10 k-points) to 14 s (bands at 49 k-points) on 4 vCPUs (AMD EPYC), summing to 58 s.", "Together these used 22 vCPU-minutes."]}}